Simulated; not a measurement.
{"formula": "(C6H4O2)(C6I2F4)", "space_group": "P-1", "property": "refractive index and optical absorption", "method": {"name": "r²SCAN+rVV10 by independent particles, moved to HSE06's gap, without excitons, local fields, phonons or spin–orbit coupling", "program": "dft", "known_error": "In our tests on three crystals of molecules or rare-gas atoms the refractive index was 6 to 9% too high, partly because their relaxed cells are denser than the measured ones."}, "notes": ["Local fields, which are strong in a molecule or a molecular ion, would lower the index most along its bonds, and can halve the birefringence, though they hardly changed a carbonate's. If p, d or f levels of I form a band edge, spin–orbit coupling mixes them, which can brighten a weak or forbidden transition, though not one that parity forbids, and can shrink the spread between polarisations.", "The onsets rest on HSE06's gap, which is too narrow in such crystals, and leave out excitons, which lower a real edge and so take back much of that error, or reverse it. In our two tests, that gap lay 0.3 and 0.4 eV above the measured edge of absorption.", "Coordinates of k are in the reciprocal axes of the conventional cell."], "caution": "Some of these results are doubtful; see the notes after them.", "values": {"refractive_index_at_long_wavelengths": 1.87, "electronic_permittivity": 3.57, "refractive_index_at_589_nm": 2.2, "refractive_index_at_589_nm_by_polarisation": {"at 46° from b": 1.81, "at 30° from a": 1.82, "at 37° from c": 2.95}, "birefringence_at_long_wavelengths": 0.57, "birefringence_at_589_nm": 1.144, "abbe_number": null, "onset_of_direct_absorption_at_1_per_μm_eV": 2.08, "onset_above_band_gap_eV": 0.16, "onset_of_direct_absorption_at_10_per_μm_eV": 3.98, "direct_absorption_at_589_nm_per_μm": 3.5, "efficiency_of_an_ideal_solar_cell_0.5_μm_thick_by_direct_absorption_percent": 16.3}, "structure": {"cell": {"a": 5.763, "b": 5.997, "c": 9.65, "alpha": 101, "beta": 94.25, "gamma": 99.36}, "sites": [["C", "2i", 0.0672, 0.2933, 0.4469], ["C", "2i", 0.0581, 0.835, 0.079], ["C", "2i", 0.1056, 0.6291, 0.6291], ["C", "2i", 0.1723, 0.2032, 0.007], ["C", "2i", 0.1767, 0.4217, 0.577], ["C", "2i", 0.2267, 0.0482, 0.0813], ["H", "2i", 0.2908, 0.3633, 0.0081], ["H", "2i", 0.3936, 0.0737, 0.1471], ["O", "2i", 0.1071, 0.6918, 0.1467], ["I", "2i", 0.4586, 0.3243, 0.6833], ["F", "2i", 0.131, 0.0938, 0.3905], ["F", "2i", 0.2042, 0.76, 0.7543]], "relaxed_in": "r²SCAN+rVV10", "starting_structure": "a measured one from the Crystallography Open Database"}, "ground_state": {"method": "r²SCAN+rVV10", "program": "dft", "energy_above_hull_meV_per_atom": 394, "magnetic_order": "none"}, "notes_on_the_results": {"notes": ["Every transition is moved up by 0.84 eV, which makes the least direct gap 2.08 eV, as in HSE06. The band gap in HSE06 is 1.92 eV, and without phonons nothing is absorbed between the two.", "The transition across r²SCAN+rVV10's least direct gap, at the zone-boundary point k = (0, 0.5, 0), is weak: its Kane energy 2|p|²/m is 0.21 eV, as a mean over polarisations. The first transition at that point whose mean Kane energy is 1 eV or more lies 1.92 eV higher.", "Some polarisation reaches 1 per μm at 2.08 eV, and at 4.89 eV all of them do, a spread of 2.81 eV. The first polarisation lies at 24° from c and the last at 48° from c, 70° apart. In between, the strongest absorption falls back to 0.04 per μm, at 3.68 eV.", "Up to 9 eV, the mean ε₂, smoothed by 0.1 eV, has 8 peaks, of which the lowest in energy and the most prominent are 1.1 at 2.2 eV, 3.1 at 4.1 eV, 4.6 at 5.0 eV and 6.2 at 9.0 eV.", "Light of 589 nm lies above the direct gap, so the index there is the real part of a complex one, which we haven't tested and which can change fast with the wavelength. The mean index doesn't rise from 656 nm to 486, where it is 2.00 and 1.87, so it has no Abbe number.", "The mean indices, the absorption, its onsets and the efficiency are from n and k averaged over the three principal polarisations, whose permittivities are the eigenvalues of the complex tensor. The electronic permittivity is the mean of those eigenvalues in the static limit, and so needn't be the mean index squared. At 589 nm the three polarisations have indices of 1.81, 1.84 and 2.94, and coefficients 4πk/λ of 0.02, 0.80 and 9.7 per μm. The principal polarisations aren't all linear here, so their indices differ from those of linear ones, which give the birefringence. The onsets that are given for single polarisations are for linear ones, which needn't be these. Where the polarisations differ much, a real film or powder can be far from their mean, depending on its grains' size and orientation.", "Sunlight (AM1.5G) offers 16.6 mA/cm² above the band gap of 1.92 eV, of which a film 500 nm thick on a mirror, with no reflection at its front, absorbs 11.0 by direct transitions. With only the radiative loss of a perfect absorber with that gap, a film's efficiency would be 16.3%.", "Spin–orbit coupling, which is left out, narrows the least direct gap by 0.07 eV, and may move the onsets by as much.", "The remaining notes are on the crystal's structure and ground state.", "Its volume ends 9% smaller than in the measured structure from which it began. The calculation leaves out thermal and zero-point expansion.", "In our tests on crystals of molecules, so narrow a gap in r²SCAN+rVV10 was typically 25 to 40% narrower than HSE06's, which may itself be too narrow."]}, "run_times": {"this_property": ["HSE06 single point with band energies (24 atoms, 60 k-points, bands at 7 k-points): 49 s on 32 vCPUs (Intel Xeon).", "r²SCAN+rVV10 single point with independent-particle optics (24 atoms, 64 k-points, 133 bands, k·p interpolation between the k-points): 27 s on 16 vCPUs (AMD EPYC).", "r²SCAN+rVV10 single point with independent-particle optics (24 atoms, 64 k-points, 1 k-point for the optics, 31 empty bands): 17 s on 16 vCPUs (AMD EPYC).", "Together these used 38 vCPU-minutes."]}}